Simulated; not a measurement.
{"formula": "Au5Sn2Ge2", "space_group": "C2/m", "property": "Mössbauer parameters", "of": {"nucleus": "197Au"}, "method": {"name": "r²SCAN", "program": "dft", "known_error": "Those of linear gold(I) were 11 to 38% too small, and those of square-planar gold(III) up to 1.9 mm/s off, most of all where the measured one is near zero."}, "notes": ["Spin–orbit coupling is left out, which can move the gradients at and beside Au and Sn. In our tests it moved some heavy elements' by next to nothing, and Bi's in Bi₂Se₃ by over half.", "The line was fitted to shifts from −1.47 to +2.45 mm/s, so one outside that range may be further off."], "structure": {"cell": {"a": 13.233, "b": 4.452, "c": 8.568, "beta": 128.79}, "sites": [["Au", "2a", 0, 0, 0], ["Au", "4i", 0.1204, 0, 0.702], ["Au", "4i", 0.3593, 0, 0.7403], ["Sn", "4i", 0.3697, 0, 0.0887], ["Ge", "4i", 0.1215, 0, 0.3988]], "relaxed_in": "r²SCAN", "starting_structure": "a calculated one from the Alexandria database"}, "values": {"sites": {"Au1": {"isomer_shift_mm_per_s": null, "quadrupole_splitting_mm_per_s": 2.57, "Vzz_1e21_V_per_m2": 24.3, "asymmetry": 0.0, "Vzz_axis": "at 71° to its shortest bond (to Ge)"}, "Au2": {"isomer_shift_mm_per_s": null, "quadrupole_splitting_mm_per_s": 1.43, "Vzz_1e21_V_per_m2": 13.0, "asymmetry": 0.49, "Vzz_axis": "along b"}, "Au3": {"isomer_shift_mm_per_s": null, "quadrupole_splitting_mm_per_s": -0.95, "Vzz_1e21_V_per_m2": -8.7, "asymmetry": 0.42, "Vzz_axis": "along b"}}}, "ground_state": {"method": "r²SCAN", "program": "dft", "energy_above_hull_meV_per_atom": 86, "magnetic_order": "none"}, "notes_on_the_results": {"notes": ["The parameters are for atoms at rest. Velocities are for the γ ray of 77.3 keV. The splitting has the sign of eQVzz, for the ground level's tabulated quadrupole moment Q of +547 mb (Stone, IAEA, INDC(NDS)-0833, 2021). A site's number counts its element's sites in the structure's order.", "At Au1 the isomer shift comes out as +1.43 mm/s.", "At Au2 the isomer shift comes out as +2.69 mm/s.", "At Au3 the isomer shift comes out as +2.74 mm/s.", "By Löwdin's projections in the DFT code, Au1's d orbitals hold 9.68 electrons, and dxy + dx²−y² − (dxz + dyz)/2 − dz² is −0.06, with z along the axis of Vzz; Au2's d orbitals hold 9.63 electrons, and dxy + dx²−y² − (dxz + dyz)/2 − dz² is −0.08, with z along the axis of Vzz; Au3's d orbitals hold 9.59 electrons, and dxy + dx²−y² − (dxz + dyz)/2 − dz² is 0.00, with z along the axis of Vzz. These counts move charge from anions to cations, so they compare only between sites with like neighbours, and to about 0.03 electron. A positive imbalance makes Vzz more positive, but uneven p orbitals, which aren't counted, often outweigh it.", "The isomer shift is against a source in Pt, from the density at the nucleus by a straight line that is fitted to the measured shifts of 12 sites. It misses those by nearly a fifth of their range, so the shift isn't given as a value."]}, "run_times": {"this_property": ["r²SCAN single point with electric field gradients (9 atoms, 2,160 k-points): 39 s on 16 vCPUs (Intel Xeon).", "r²SCAN single point with electric field gradients on a coarser k-mesh as a check (9 atoms, 1,080 k-points): 3.3 min on 4 vCPUs (Intel Xeon).", "r²SCAN single point (9 atoms, 480 k-points): 19 s on 16 vCPUs (AMD EPYC).", "Together these used 29 vCPU-minutes."]}}